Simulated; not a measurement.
{"material": "amorphous Ge₇Se₉₃", "family": "infrared chalcogenide glasses", "design": {"base": "Se", "second": "Ge", "second_percent": 7, "third": null, "third_percent": 0, "fourth": null, "fourth_percent": 0}, "nominal_atomic_percent": {"Ge": 7.0, "Se": 93.0}, "method": "One cell of this glass, which learned potentials quenched from the melt and DFT then relaxed. One cell's values scatter about the glass's. The melts were cooled under a load, which was chosen to bring six trial glasses near their measured densities. So fast a quench leaves more disorder than a real glass has, and the composition may really crystallise or unmix. VASP then calculated the cells in r²SCAN+rVV10 at one k-point, without spin. A cell counts as relaxed if no force is over 0.15 eV/Å. A learned potential proposes how the ions follow a strain or a field, and directions in which it slides are pinned. That can leave one cell's modulus a fifth too high. The moduli are Voigt's averages, an upper bound. Neighbours are counted within 0.4 Å of the sum of their covalent radii but not across four-membered rings, and their means are over the atoms. The mean bond length averages each kind of bond's median. The formation energy is from the elements' crystals and molecules, whose runs had their own cutoff and k-meshes, with no correction. The electrons' responses are plain r²SCAN's. The spectrum is of independent electrons on a finer mesh, with the empty bands raised by HSE06's shift. Tauc's line is fitted where α is 100,000 to 400,000 per cm. The index is at 1550 nm, from that spectrum alone. The index leaves out the defects' absorption, below the Tauc gap or under 0.25 eV in r²SCAN. A nearly gapless cell's index can be a fifth from the others'.", "check_against_measurements": {"summary": "Against measurements on chalcogenide films and glasses, this method's mean error, and its root-mean-square error in a change, were: density 3% low and 4% (32 cases, and 1 with no value); Young's modulus 14% low and 20% (32 cases); index 7% high and 11% (18 cases); dielectric constant κ 4% high and 24% (8 cases, and 2 with no value); Tauc gap 22% low and 29% (27 cases). Over amorphous materials of all sorts, they were 1% high and 2% for 50 bond lengths, and 1% high and 13% for 53 coordination numbers. Between like materials the Tauc gap did no better than predicting no change. There were too few cases to judge dielectric constant κ. No formation energy or thermal conductivity was compared.", "properties": {"density": {"bar": "met", "least_change_taken_as_resolved": "10%"}, "Young's modulus": {"bar": "missed, with an error in a change of 20%, against a bar of 13% and 44% for predicting no change", "least_change_taken_as_resolved": "22%"}, "refractive index": {"bar": "missed, with an error in a change of 11%, against a bar of 3.5% and 22% for predicting no change", "least_change_taken_as_resolved": "13%"}, "mean bond length": {"bar": "missed, with an error in a change of 2.7% among films, against a bar of 2% and 22% for predicting no change", "least_change_taken_as_resolved": "4%"}, "mean coordination number": {"bar": "missed, with an error in a change of 13% (15% among films), against a bar of 10% and 69% for predicting no change", "least_change_taken_as_resolved": "17%"}}, "failed": {"Tauc gap, between like materials": "an error in a change of 29%, against a bar of 9% and 24% for predicting no change"}}, "atoms_in_the_cell": {"Ge": 7, "Se": 93}, "density_g_per_cm3": 4.136, "youngs_modulus_gpa": 10.656, "mean_coordination": 2.14, "mean_bond_length_angstrom": 2.365, "formation_energy_ev_per_atom": 0.022, "static_dielectric_constant": 7.616, "refractive_index": 2.534, "tauc_gap_ev": 1.711, "bulk_modulus_gpa": 9.831, "shear_modulus_gpa": 4.038, "electronic_dielectric_constant": 6.453, "hse06_gap_between_levels_at_gamma_ev": 2.031, "failures": [], "structure_from_the_learned_potential": {"cubic_cell_side_angstrom": 14.589, "positions_angstrom": {"Ge": [[12.974, 10.859, 5.869], [0.714, 11.949, 8.179], [6.774, 10.022, 4.681], [12.504, 1.71, 12.083], [6.563, 4.777, 1.655], [2.579, 8.275, 0.157], [10.1, 0.767, 8.621]], "Se": [[1.034, 7.319, 8.195], [2.103, 0.401, 6.733], [9.59, 7.857, 1.453], [1.723, 11.165, 6.164], [5.519, 9.609, 12.557], [7.173, 12.173, 5.615], [13.95, 4.685, 10.725], [0.232, 8.508, 0.051], [8.444, 3.301, 4.329], [3.197, 9.027, 2.354], [0.035, 2.137, 13.073], [5.817, 0.627, 9.11], [0.679, 2.747, 10.882], [4.624, 10.854, 1.929], [12.445, 1.097, 8.512], [11.021, 1.009, 13.809], [1.981, 5.982, 4.921], [2.241, 1.37, 1.455], [5.227, 7.137, 6.13], [0.89, 14.072, 1.921], [12.966, 9.125, 10.49], [6.98, 7.914, 8.384], [5.929, 6.191, 9.543], [1.159, 2.55, 6.784], [9.737, 14.384, 3.669], [1.708, 10.576, 9.848], [9.208, 0.931, 10.863], [9.557, 12.688, 0.596], [12.583, 1.185, 0.991], [11.511, 10.749, 11.361], [13.024, 4.884, 0.903], [5.212, 6.438, 13.336], [3.169, 9.702, 12.951], [12.79, 14.495, 10.513], [0.077, 12.022, 4.692], [8.791, 4.719, 2.471], [12.316, 11.273, 13.493], [3.61, 10.17, 8.501], [6.484, 6.927, 0.685], [11.984, 2.646, 5.748], [4.629, 9.333, 5.486], [4.794, 2.588, 4.081], [11.757, 3.757, 11.113], [1.706, 12.167, 0.908], [5.602, 11.719, 11.495], [8.766, 2.41, 7.494], [13.61, 13.243, 13.346], [4.9, 12.721, 6.066], [0.657, 4.922, 1.599], [11.779, 7.872, 7.294], [7.767, 4.033, 11.779], [12.052, 3.156, 2.15], [6.406, 13.472, 12.879], [8.004, 2.759, 13.71], [12.536, 7.34, 11.973], [4.255, 2.419, 9.436], [8.453, 8.502, 5.348], [7.03, 6.711, 4.672], [10.607, 6.134, 6.308], [5.984, 2.922, 0.313], [4.514, 2.709, 11.716], [1.327, 14.161, 8.791], [11.794, 10.506, 2.739], [6.847, 1.049, 7.092], [4.902, 4.85, 3.361], [13.549, 8.546, 5.862], [4.724, 12.29, 8.345], [7.808, 1.234, 3.54], [11.658, 8.212, 2.575], [2.573, 2.077, 3.708], [14.209, 2.867, 4.995], [4.583, 14.332, 14.064], [8.582, 8.764, 9.978], [3.947, 7.047, 10.547], [8.123, 12.456, 9.48], [2.221, 5.791, 9.629], [0.389, 5.689, 6.643], [9.906, 9.011, 14.033], [0.867, 6.807, 3.042], [12.951, 11.703, 8.095], [9.721, 6.803, 10.529], [1.223, 12.552, 13.185], [11.568, 4.239, 7.406], [6.768, 9.991, 2.303], [8.442, 12.665, 2.783], [8.685, 6.124, 12.517], [3.257, 0.8, 12.462], [3.109, 5.985, 14.271], [9.264, 13.226, 11.384], [0.015, 6.826, 12.912], [8.53, 10.965, 14.052], [10.904, 11.256, 4.803], [9.785, 13.097, 7.921]]}}, "structure_relaxed_by_dft": {"cubic_cell_side_angstrom": 14.663, "positions_angstrom": {"Ge": [[13.035, 11.098, 5.888], [0.709, 12.038, 8.261], [6.65, 10.223, 4.616], [12.635, 1.719, 12.009], [6.661, 4.767, 1.723], [2.551, 8.134, 0.119], [10.094, 0.959, 8.569]], "Se": [[1.062, 7.397, 8.02], [2.191, 0.509, 7.059], [9.6, 8.038, 1.518], [1.698, 11.388, 6.189], [5.559, 9.405, 12.551], [7.028, 12.403, 5.542], [14.055, 4.716, 10.604], [0.192, 8.293, 0.056], [8.518, 3.398, 4.488], [3.134, 8.84, 2.335], [0.164, 2.099, 12.921], [5.859, 0.677, 9.448], [0.7, 2.773, 10.727], [4.327, 10.832, 1.966], [12.464, 1.282, 8.394], [11.099, 0.846, 13.624], [1.954, 5.798, 4.822], [3.193, 1.438, 1.646], [5.236, 7.315, 6.189], [1.077, 0.479, 1.475], [13.068, 9.01, 10.576], [6.945, 8.08, 8.591], [5.892, 6.233, 9.557], [1.078, 2.595, 6.972], [9.689, 14.552, 3.684], [1.704, 10.589, 9.877], [9.266, 0.855, 10.834], [9.635, 12.807, 0.521], [12.553, 0.815, 0.815], [11.678, 10.714, 11.39], [12.911, 4.505, 1.007], [5.226, 6.256, 13.426], [3.204, 9.538, 12.991], [12.849, 0.022, 10.338], [0.043, 12.368, 4.8], [8.886, 4.752, 2.554], [12.444, 11.383, 13.483], [3.569, 10.192, 8.474], [6.489, 6.882, 0.653], [12.039, 2.77, 5.694], [4.516, 9.412, 5.367], [4.962, 2.897, 4.502], [11.878, 3.81, 11.17], [1.239, 12.794, 1.433], [5.644, 11.479, 11.443], [8.625, 2.667, 7.72], [13.961, 13.149, 13.076], [4.833, 12.963, 6.189], [0.528, 4.554, 1.541], [11.89, 8.036, 7.169], [7.945, 3.944, 11.901], [11.962, 2.668, 2.12], [6.499, 13.26, 12.753], [8.205, 2.717, 13.851], [12.551, 7.261, 12.104], [4.122, 2.267, 9.89], [8.382, 8.777, 5.362], [7.038, 6.903, 4.746], [10.773, 6.354, 6.029], [6.175, 2.862, 0.409], [4.474, 2.551, 12.17], [1.52, 14.151, 9.044], [11.849, 10.67, 2.756], [6.762, 1.211, 7.39], [4.933, 4.982, 3.348], [13.698, 8.791, 5.825], [4.801, 12.242, 8.417], [7.761, 1.329, 3.798], [11.659, 8.373, 2.642], [2.92, 1.955, 3.985], [14.331, 2.808, 5.077], [4.895, 14.051, 14.245], [8.395, 8.83, 10.349], [3.857, 6.952, 10.572], [8.231, 12.58, 9.188], [2.186, 5.804, 9.454], [0.321, 5.741, 6.55], [9.992, 9.124, 14.139], [0.846, 6.497, 2.894], [13.002, 11.884, 8.14], [9.738, 6.954, 10.704], [1.382, 12.366, 13.776], [11.595, 4.46, 7.237], [6.576, 10.187, 2.221], [8.452, 12.854, 2.669], [8.831, 6.059, 12.66], [3.315, 0.649, 13.033], [3.117, 5.83, 14.356], [9.424, 13.178, 11.101], [14.612, 6.633, 12.972], [8.594, 11.048, 14.078], [10.953, 11.449, 4.8], [9.778, 13.457, 7.62]]}}, "run_times": ["melt and quench on a learned NEP in LAMMPS, and an anneal on PET-MAD-S 1.6, 6 runs (100 atoms): 936 to 1,429 s each on 4 vCPUs (AMD EPYC).", "r²SCAN+rVV10 relaxation in VASP, 6 runs (100 atoms): 506 to 984 s each on 16 vCPUs (AMD EPYC, Intel Xeon).", "r²SCAN response to a field in VASP, 4 runs (100 atoms): 1,114 to 1,847 s each on 16 vCPUs (AMD EPYC, Intel Xeon).", "r²SCAN+rVV10 force constants in VASP, 4 runs (100 atoms): 603 to 764 s each on 16 vCPUs (AMD EPYC).", "r²SCAN+rVV10 elastic constants in VASP, 6 runs (100 atoms): 727 to 1,320 s each on 16 vCPUs (AMD EPYC, Intel Xeon).", "HSE06 levels in VASP, 4 runs (100 atoms): 178 to 355 s each on 16 vCPUs (AMD EPYC).", "r²SCAN optical spectrum in VASP, 4 runs (100 atoms): 421 to 808 s each on 16 vCPUs (AMD EPYC)."]}